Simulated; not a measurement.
{"formula": "Mo5FeRh6", "space_group": "Immm", "property": "relaxed structure and formation energy", "method": {"name": "r²SCAN", "program": "dft", "known_error": "On magnetic metals in our tests, it missed measured formation enthalpies by 0.08 eV per atom and volumes by 2% on average. Its competing phases and elements may have used any of our builds. Put on one zero, their energies agreed within 0.13 meV per atom in nine of ten, but about one magnetic run in fifty ended in another state."}, "notes": ["A learned potential took the relaxation's first steps, and DFT finished it. No distortion of lower symmetry was looked for, except any that an order of spins or orbitals brings, so the crystal may be unstable against one.", "The hull is built from a list of measured and predicted phases of these elements, in the same method. Most of those were relaxed by a learned potential and then loosely by DFT, which in a few left the potential's cell as it was.", "In our tests the cohesive energies of 22 transition metals missed by 0.4 eV per atom on average, and a compound carries its elements' errors in proportion.", "The states at the Fermi level are averaged over about 0.1 eV.", "A label such as Mo1 counts that element's sites, in the structure's order.", "The formation energy is relative to bcc Mo, ferromagnetic bcc Fe and fcc Rh.", "Our list of phases has no other structure of this formula, so none was compared.", "r²SCAN puts the magnetic metals Cr, Fe and Co too low in energy beside many of their compounds, so one that has been made can seem unstable, most of all where that element is among its competing phases. In our tests, the formation energies of CoSb, Co₂P, Zr₂Co, HfCo₂, FeGe, FeSi and Cr₃Si lay about 0.1 to 0.2 eV per atom above measured ones, but those of Pt's alloys with Cr or Fe (CrPt₃, FePt, FePt₃ and Fe₃Pt) lay about as far below.", "r²SCAN can give a metal moments that are too large, or that the real one lacks, and can choose the wrong order."], "structure": {"cell": {"a": 3.855, "b": 7.689, "c": 11.556}, "sites": [["Mo", "2a", 0, 0, 0], ["Mo", "4i", 0, 0, 0.3318], ["Mo", "4j", 0.5, 0, 0.1659], ["Fe", "2d", 0.5, 0, 0.5], ["Rh", "4h", 0, 0.2452, 0.5], ["Rh", "8l", 0, 0.2511, 0.1669]], "relaxed_in": "r²SCAN", "before_relaxation": {"source": "a calculated one from the Alexandria database", "space_group": "Immm", "cell": {"a": 3.876, "b": 7.759, "c": 11.627}, "sites": [["Mo", "2a", 0, 0, 0], ["Mo", "4i", 0, 0, 0.3337], ["Mo", "4j", 0.5, 0, 0.1658], ["Fe", "2d", 0.5, 0, 0.5], ["Rh", "4h", 0, 0.2446, 0.5], ["Rh", "8l", 0, 0.252, 0.1664]]}}, "values": {"formation_energy_eV_per_atom": -0.152, "energy_above_hull_meV_per_atom": 49, "cohesive_energy_eV_per_atom": 5.61, "band_gap_eV": 0.0, "states_at_fermi_level_per_eV_per_atom": 0.59, "unenhanced_sommerfeld_coefficient_mJ_per_K2_per_mol_of_atoms": 1.39, "density_g_per_cm3": 11.18, "volume_Å3_per_atom": 14.27, "magnetic_order": "antiferromagnetic", "kind_of_order_is_decided_in_this_method": true, "net_moment_μB_per_formula_unit": 0.0, "dimensions_of_bonding": 3, "is_polar": false, "nearest_neighbours_Å": {"Fe–Rh": 2.7, "Mo–Rh": 2.71, "Mo–Mo": 2.72}, "neighbours": {"Mo1": "4 Mo at 2.72 Å and 8 Rh (4 at 2.73 and 4 at 2.75 Å) [cuboctahedron]", "Mo2": "8 Rh (4 at 2.71 and 4 at 2.72 Å), 2 Mo at 2.72 Å and 2 Fe at 2.74 Å [cuboctahedron]", "Mo3": "4 Mo at 2.72 Å and 8 Rh (2 at 2.72, 4 at 2.73 and 2 at 2.74 Å) [cuboctahedron]", "Fe": "8 Rh (4 at 2.70 and 4 at 2.72 Å) and 4 Mo at 2.74 Å [cuboctahedron]", "Rh1": "2 Fe at 2.70 Å, 6 Mo (2 at 2.71, 2 at 2.74 and 2 at 2.75 Å) and 4 Rh at 2.73 Å [cuboctahedron]", "Rh2": "7 Mo (1 at 2.71, 3 at 2.72 and 3 at 2.73 Å), 1 Fe at 2.72 Å and 4 Rh (2 at 2.72 and 2 at 2.73 Å) [cuboctahedron]"}, "shortest_distances_of_other_pairs_Å": {"Fe–Fe": 3.86}, "lowest_mixture_of_other_formulas": [{"formula": "MoRh2", "space_group": "Pnma", "share_of_atoms": 0.675, "formation_energy_eV_per_atom": -0.256, "structure_is_from": "Alexandria"}, {"formula": "Mo", "share_of_atoms": 0.192}, {"formula": "Fe5Rh3", "space_group": "Cmmm", "share_of_atoms": 0.133, "formation_energy_eV_per_atom": -0.212, "structure_is_from": "Alexandria"}], "energy_above_that_mixture_meV_per_atom": 49}, "run_times": {"relaxation_and_ground_state": ["The learned potential PET-OMat, first guess at the structure, which DFT may not use (12 atoms): 9 s on 4 vCPUs (Intel Xeon).", "r²SCAN single point, 2 runs (12 atoms): 22 s (48 k-points, spin-polarised) and 32 s (288 k-points, light settings) on 4 vCPUs (Intel Xeon).", "r²SCAN single point, 7 runs (spin-polarised): from 6 s (12 atoms, 288 k-points, light settings) to 72 s (24 atoms, 270 k-points) on 16 vCPUs, summing to 4.5 min.", "r²SCAN relaxation, 4 runs (spin-polarised): from 13 s (12 atoms, 288 k-points, 5 steps) to 35 s (24 atoms, 120 k-points, 4 steps) on 16 vCPUs, summing to 95 s.", "r²SCAN single point with band energies (24 atoms, 270 k-points, bands at 120 k-points, spin-polarised): 1.9 min on 16 vCPUs (Intel Xeon).", "Together these used 2.2 vCPU-hours."]}}